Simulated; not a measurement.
{"material": "amorphous As₂₆In₁₂Te₆₂", "nominal_atomic_percent": {"As": 26.0, "In": 12.0, "Te": 62.0}, "how_its_cells_were_made": "A learned potential (a NEP) cooled 6 melts of about 100 atoms (starting temperature 1200 K) at 0.7 K/ps, under 0.3 GPa, and another, PET-MAD, annealed them. VASP, in r²SCAN+rVV10 without spin, then relaxed each glass's atoms and volume at 0 K. The melts were cooled under a load, which was chosen to bring six trial glasses near their measured densities. So fast a quench leaves more disorder than a real glass has, and the composition may really crystallise or unmix.", "cell": "Number 5 of 6. One cell's values scatter about the glass's.", "atoms_in_the_cell": {"As": 26, "In": 12, "Te": 62}, "structure": {"method": "A learned potential's quench, last relaxed in r²SCAN+rVV10 by our DFT code.", "cubic_cell_side_angstrom": 15.003, "positions_angstrom": {"As": [[7.81, 13.63, 10.5], [10.87, 9.4, 0.64], [8.24, 10.89, 5.2], [3.12, 2.15, 12.3], [6.38, 2.01, 11.77], [8.77, 1.44, 2.09], [12.81, 3.38, 11.66], [2.07, 5.02, 4.03], [10.26, 6.6, 10.99], [5.74, 6.06, 5.68], [1.27, 2.22, 10.57], [12.05, 7.89, 9.72], [1.32, 11.02, 5.69], [14.52, 9.79, 7.01], [9.17, 8.33, 7.67], [7.45, 10.3, 2.9], [7.27, 2.02, 9.38], [9.21, 0.66, 10.18], [7.71, 5.18, 8.77], [1.67, 9.7, 10.26], [9.24, 0.14, 14.03], [8.23, 7.41, 9.78], [14.26, 1.35, 11.7], [8.83, 1.89, 12.29], [5.04, 2.05, 3.48], [4.24, 14.72, 4.04]], "In": [[3.01, 14.09, 14.96], [11.76, 11.64, 7.03], [13.07, 4.03, 4.38], [14.54, 8.28, 1.66], [11.59, 0.17, 5.62], [3.73, 7.11, 1.57], [14.51, 2.69, 7.74], [3.63, 1.13, 8.32], [0.42, 13.79, 8.0], [12.34, 2.73, 0.36], [7.5, 7.14, 0.41], [7.87, 11.21, 14.26]], "Te": [[2.41, 12.0, 13.13], [1.74, 1.52, 14.38], [0.76, 8.04, 12.22], [9.26, 8.84, 13.61], [3.65, 4.75, 13.07], [4.1, 8.75, 10.8], [13.73, 13.36, 5.53], [3.76, 9.52, 2.96], [11.78, 2.8, 6.56], [13.99, 4.38, 13.78], [13.38, 12.08, 2.14], [1.77, 2.64, 3.05], [2.23, 14.78, 10.38], [14.86, 12.85, 12.42], [3.83, 3.92, 8.78], [1.52, 1.01, 6.44], [7.53, 1.98, 4.39], [11.47, 6.98, 7.35], [6.19, 0.1, 7.96], [10.73, 10.23, 4.81], [1.4, 5.54, 11.11], [1.17, 5.96, 1.42], [13.96, 1.89, 2.71], [7.98, 4.76, 13.96], [5.92, 14.21, 14.92], [8.28, 5.53, 6.18], [10.41, 10.0, 9.35], [9.93, 3.78, 1.49], [6.14, 5.35, 11.9], [7.09, 10.75, 8.22], [5.96, 13.27, 2.76], [8.59, 7.95, 2.87], [1.01, 8.06, 8.31], [0.72, 10.8, 1.61], [9.38, 12.94, 12.5], [5.79, 10.87, 10.73], [2.41, 8.62, 5.23], [5.7, 2.78, 0.99], [5.7, 14.46, 11.84], [13.35, 8.08, 4.15], [11.84, 0.45, 13.74], [2.16, 14.03, 2.67], [9.13, 11.99, 1.62], [9.79, 13.74, 7.29], [12.65, 7.72, 14.59], [13.66, 10.3, 13.02], [11.03, 0.18, 2.84], [2.74, 12.04, 7.6], [4.99, 9.54, 6.83], [13.86, 4.9, 9.72], [7.98, 13.52, 4.91], [5.05, 8.09, 14.23], [5.68, 5.2, 2.41], [13.3, 0.53, 9.4], [5.02, 7.05, 8.02], [5.15, 10.87, 14.71], [4.3, 3.79, 6.02], [11.91, 11.72, 14.73], [10.0, 4.32, 9.71], [13.96, 11.4, 9.03], [0.18, 5.15, 5.92], [11.64, 6.09, 3.24]]}}, "density": {"method": "The volume that VASP's r²SCAN+rVV10 gave after the learned potential's quench.", "known_error": "It was about 4% under the measured density in 32 chalcogenide glasses and films.", "g_per_cm3": 5.53}, "thermal_conductivity": {"method": "Calculated by the harmonic theory of Allen and Feldman, in r²SCAN+rVV10 without spin, by our plane-wave PAW DFT code. That relaxed the cell's atoms again at its volume, to 0.003 eV/Å, and found its force constants by perturbation theory, at 300 eV and Γ. They were interpolated to 4×4×4 wavevectors. The long-ranged forces of the Born charges are left out in this cell, and the levels there are smeared by 0.05 eV. A mode's diffusivity sums its couplings to the others by the heat flux, and we gave that sum's delta function a Gaussian's standard deviation of 0.3 meV, which is four spacings of the lower half of the modes. The modes have Bose–Einstein statistics, and the structure is frozen at every temperature. Anharmonicity, the long free paths of sound waves, any electrons' heat and a film's interfaces are left out.", "known_error": "It usually reads low, and it failed its check on changes. For about 35 chalcogenide glasses and films at room temperature, it gave a median of about 0.75 of the measured value, and 0.6 to 1.15 for eight in ten. Most bulk selenides read about 0.7, as did Ge₂Sb₂Te₅, the best-measured film, while one laboratory's films and two Te-rich glasses mostly read high. It followed the changes among bulk Ge–Ga–Se glasses, but among like tellurides it did worse than assuming none. Other temperatures are unchecked, and many such glasses soften or crystallise below 600 K.", "at_300_k_w_per_m_k": 0.124, "along_x_y_and_z_at_300_k_w_per_m_k": [0.127, 0.136, 0.11], "by_temperature_w_per_m_k": {"100 K": 0.117, "150 K": 0.122, "200 K": 0.123, "250 K": 0.124, "300 K": 0.124, "400 K": 0.125, "500 K": 0.125, "600 K": 0.125}, "notes_on_the_results": {"cautions": ["Its response to a field was very uneven, or off by over 10% by the program's estimate, so it was run again without the field."]}}, "run_times": ["r²SCAN+rVV10 relaxation, perturbation theory with a field and Allen–Feldman sums in our DFT code (100 atoms): 2,960 s on 16 vCPUs (AMD EPYC).", "r²SCAN+rVV10 relaxation, perturbation theory and Allen–Feldman sums in our DFT code (100 atoms): 2,924 s on 16 vCPUs (AMD EPYC)."]}